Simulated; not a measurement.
{"title": "Ge₂H₅* + H* → GeH₂* + GeH₄(g), at the two atoms of one dimer (Si–Ge₂H₅ and Si–H) on otherwise H-covered Si(001)-2×1", "sort": "elimination from an adsorbed fragment", "process": "epitaxy on Si from the vapour, or its doping, pretreatment or contamination", "equation": "Ge₂H₅* + H* → GeH₂* + GeH₄(g)", "surface": "H-covered Si(001)-2×1: rows of dimers, eight to a cell. Each dangling bond bears H, except at the reacting site. The site is the two atoms of one dimer (Si and Si), of which the first bears Ge₂H₅ and the second H. In the equation, * marks a group on the surface.", "series": [{"series": "elimination from an adsorbed fragment, as the reaction changes (crystal: Si; face: (001)-2×1; cover of the other sites: H; site: the two atoms of one dimer)", "what_changes": "the reaction", "here": "Ge₂H₅* + H* → GeH₂* + GeH₄(g), at the two atoms of one dimer (Si–Ge₂H₅ and Si–H)"}, {"series": "elimination from an adsorbed fragment, as the crystal changes (reaction: Ge₂H₅* + H* → GeH₂* + GeH₄(g); face: (001)-2×1; cover of the other sites: H; site: the two atoms of one dimer)", "what_changes": "the crystal", "here": "Si, at the two atoms of one dimer (Si–Ge₂H₅ and Si–H)"}, {"series": "elimination from an adsorbed fragment, as the face changes (reaction: Ge₂H₅* + H* → GeH₂* + GeH₄(g); crystal: Si; cover of the other sites: H)", "what_changes": "the face", "here": "(001)-2×1, at the two atoms of one dimer (Si–Ge₂H₅ and Si–H)"}, {"series": "elimination from an adsorbed fragment, as the site changes (reaction: Ge₂H₅* + H* → GeH₂* + GeH₄(g); crystal: Si; face: (001)-2×1; cover of the other sites: H)", "what_changes": "the site", "here": "at the two atoms of one dimer (Si–Ge₂H₅ and Si–H)"}, {"series": "elimination from an adsorbed fragment, as the site's atoms change (reaction: Ge₂H₅* + H* → GeH₂* + GeH₄(g); crystal: Si; face: (001)-2×1; cover of the other sites: H; site: the two atoms of one dimer)", "what_changes": "the site's atoms", "here": "at the two atoms of one dimer (Si–Ge₂H₅ and Si–H)"}], "method": {"slab": "The slab has 7 atomic layers, and was built at the bulk's r²SCAN+rVV10 lattice constants. Its lowest two layers are held, as is the underside's ending of H. The top's reconstruction and cover were chosen, and weren't tested against others. For this record DFT relaxed all but the 64 held atoms of the slab's 166 (Ge₂Si₁₁₂H₅₂), in a periodic cell of 15.37 by 15.37 Å at 90° (2.36 nm²) that is 27.5 Å high. Any DFT that went into making the slab beforehand, as for its lattice constants, was done in our DFT code, another plane-wave PAW code.", "dft": "Plane-wave PAW DFT in VASP 6.6.1, with a cutoff of 500 eV, the single k-point (0.25, 0.25), Gaussian smearing of 0.02 eV and a dipole correction. Each gas is one molecule in a box, at the same cutoff. The PAW datasets are VASP's Ge_d, H_GW and Si, whose projectors are applied in real space on slabs. Structures were converged on r²SCAN+rVV10's own forces, to 0.03 eV/Å unless a doubt says otherwise, by our optimiser, in which a learned potential only chooses the next point. Each energy is then a single point from a fresh start, with its total moment held at a whole number. Where a closed shell on a slab had orbitals that polarise easily, or a narrow gap, a start with opposed moments was tried too, and a triplet if that won, if the gap was narrow or, in r²SCAN+rVV10, if one atom had filled and empty levels close together. A molecule with a small gap was tried at other total moments. Other methods began from r²SCAN+rVV10's moments, and on a slab kept an open shell's total. The lowest state is given, and that search can miss a lower one. The values in HSE06-D3(BJ), rev-vdW-DF2 and RPBE are such single points on r²SCAN+rVV10's structures, and not those methods' own minima or saddles. RPBE has no dispersion term, so can put a state that dispersion binds, as it does a large adsorbed molecule, far too high. Short launches in RPBE start each run, seed its spins, and print the charges of r²SCAN+rVV10's orbitals, which they then hold still. Their energies and forces, of which VASP can warn, aren't used.", "search": "Paths were searched with the potential PET-MAD (PET-MAD-S 1.6, learned from r²SCAN without spin), with D3(BJ) added. From 2 choices of reacting atoms it relaxed 104 poses with the bonds half made, tried to climb from 14 of them to saddles, and drove the bonds from 10 other starts, and found 11 paths, repeats included. The choices were of these sorts: the group's GeH₃ leaves with the other site's H; the group's GeH₃ leaves with the other site's H, and its Ge atom bonds to that site. 2 of the lowest paths were then tried in DFT. The record gives one that runs downhill from the gas if there is one, and otherwise the lowest, preferring those without side reactions. Each saddle has a negative curvature in DFT, and was followed down on both sides. A lower path, or another reaction altogether, may exist.", "clusters": "A value “on a cluster” is the slab's in HSE06-D3(BJ), plus the named method's less HSE06-D3(BJ)'s on H14Ge2Si4, which is cut from each structure around the reacting atoms, with H on its 8 cut bonds. A gas is its own cluster. Those runs are PySCF's, all-electron and scalar-relativistic (X2C), with density fitting and no counterpoise correction. The functionals are in x2c-TZVPPall with added diffuse functions, and the VV10 and rVV10 terms are evaluated on densities that were converged without them. CCSD(T) is on restricted Hartree–Fock orbitals in x2c-TZVPPall, with a frozen core, and without the empty natural orbitals that MP2 and HSE06 hardly fill. MP2 adds those orbitals and the step to x2c-QZVPPall with diffuse functions, without extrapolating. Whatever the cluster leaves out, such as most of a molecule's binding by dispersion, stays the hybrid's. As a test of the cut, the change from r²SCAN+rVV10 to HSE06-D3(BJ) in the reaction energy differs by 0.03 eV between cluster and slab, or 2% of that value. In six other cases, ωB97M-V's values on a cluster lay a mean 0.07 eV (6%) from its values on the whole slab in our DFT code, mostly binding more, and 0.19 eV (25%) for one adsorption.", "zero_point_terms": "They are harmonic, from the vibrations of 12 atoms at and around the reacting bonds, with all the others held. Each is for r²SCAN+rVV10's own states, and needn't suit a method whose value is between others. DFT's are from central differences of 0.03 Å, which soften the turning of an X–H, so that a free H₂'s or HF's reads up to about 200i cm⁻¹. "}, "known_errors": ["This sort of step hasn't been checked against measurements. Where 17 of our saddles' energies from the gas were set against experiments, mostly for small molecules on silicon and metals, r²SCAN+rVV10 was off by 0.38 eV on average (70% of their mean size), and too low in 16. On the same structures the error was 0.30 eV (55%) in rev-vdW-DF2, 0.28 eV (51%) in RPBE. These checks, and any counts of repeated searches, are from calculations in our DFT code, another code. On our DFT code's structures for 81 cases, VASP's barriers and energies differed from that code's by a mean 0.016 eV in r²SCAN+rVV10 (1.4% of their mean size), by 0.009 eV or less in HSE06-D3(BJ) and RPBE (under 1%), and by 0.031 eV in rev-vdW-DF2 (3%). In the 38 quickest of 64 cases that were repeated whole, r²SCAN+rVV10's values differed by a median 0.013 eV (1%). But three of those searches ended with another path or site, and had values up to fourfold, or 1.5 eV, apart.", "In 94 random steps of this kind, a second search with two to four times the tries found a path more than 0.1 eV lower, or one with no barrier, in 6, where barriers averaged 1.0 eV. Six slower ones hadn't ended, and neither search can find a mechanism that wasn't among its routes.", "In our DFT code, a finer k-mesh moved barriers and reaction energies by under 0.01 eV on average (under 1%), and by 0.17 eV at most.", "Energies are electronic ones, extrapolated to no smearing, with no zero-point, thermal or entropy terms and no spin–orbit coupling. They hold for this slab and coverage, and the slab's size wasn't varied for this case."], "doubts": ["Some of these results are doubtful; see the notes after them."], "reacting_bonds": {"site_and_mechanism": "the group's GeH₃ leaves with the other site's H, and its Ge atom bonds to that site", "bonds_to_form": ["Ge161–H159", "Ge160–Si12"], "bonds_to_break": ["Ge160–Ge161", "Si12–H159"]}, "outcome": "Two saddles were found on the path.", "values": [{"quantity": "barrier, for a part of the step", "definition": "The energy of saddle 2 less that of the surface before the step. It's the path's largest rise from a minimum to a later saddle. In CCSD(T) on a cluster and HSE06-D3(BJ), another of the path's saddles or minima gives a larger value, which is the one given.", "eV": {"r²SCAN+rVV10": 2.6, "CCSD(T) on a cluster": 2.85, "HSE06-D3(BJ)": 2.6, "rev-vdW-DF2": 2.3, "RPBE": 2.45, "ωB97M-V on a cluster": 2.71}, "agreement": "The slab's 3 methods with dispersion span 0.30 eV, or 12% of r²SCAN+rVV10's value.", "zero_point_term_to_add_eV": {"r²SCAN+rVV10": -0.11}}, {"quantity": "reverse barrier, for a part of the step", "definition": "The energy of saddle 2 less that of the path's end. It's the largest such rise on the way back from the path's end. In CCSD(T) on a cluster and HSE06-D3(BJ), another of the path's saddles or minima gives a larger value, which is the one given.", "eV": {"r²SCAN+rVV10": 1.16, "CCSD(T) on a cluster": 1.41, "HSE06-D3(BJ)": 1.22, "rev-vdW-DF2": 1.06, "RPBE": 1.0, "ωB97M-V on a cluster": 1.36}, "agreement": "The slab's 3 methods with dispersion span 0.16 eV, or 14% of r²SCAN+rVV10's value.", "zero_point_term_to_add_eV": {"r²SCAN+rVV10": -0.06}}, {"quantity": "reaction energy, with further reactions", "definition": "The energy of the products apart less that of the surface before the step. It's negative where the step releases energy. The surface after was relaxed from this path's end, and may not be in its lowest form. It isn't that of the equation as written, since other bonds have changed too (in the surface after the step, Si12–H166 formed).", "eV": {"r²SCAN+rVV10": 1.68, "CCSD(T) on a cluster": 1.74, "HSE06-D3(BJ)": 1.73, "rev-vdW-DF2": 1.48, "RPBE": 1.24, "ωB97M-V on a cluster": 1.66}, "agreement": "The slab's 3 methods with dispersion agree on the sign, and span 0.25 eV, or 15% of r²SCAN+rVV10's value. RPBE, without dispersion, has the same sign as r²SCAN+rVV10.", "zero_point_term_to_add_eV": {"r²SCAN+rVV10": -0.08}}, {"quantity": "reaction energy to the lowest product found", "definition": "The same equation's energy, to the lowest product of a separate search over sites and conformers, which a learned potential proposed and DFT relaxed. No path to that product was calculated. This case's series take this value. Its route or site, before it relaxed: the group's GeH₃ leaves with the other site's H, and its Ge atom bonds to that site. In it Si12 is bonded to Si28, Si24, Ge160 and Si11; Ge160 is bonded to H166, H165, Si12 and Si11.", "eV": {"r²SCAN+rVV10": 1.56, "HSE06-D3(BJ)": 1.66, "rev-vdW-DF2": 1.5, "RPBE": 1.22}, "agreement": "The slab's 3 methods with dispersion agree on the sign, and span 0.16 eV, or 10% of r²SCAN+rVV10's value. RPBE, without dispersion, has the same sign as r²SCAN+rVV10."}, {"quantity": "reaction energy before anything leaves", "definition": "The energy of the path's end less that of the surface before the step.", "eV": {"r²SCAN+rVV10": 1.44, "CCSD(T) on a cluster": 1.44, "HSE06-D3(BJ)": 1.39, "rev-vdW-DF2": 1.24, "RPBE": 1.45, "ωB97M-V on a cluster": 1.34}, "agreement": "The slab's 3 methods with dispersion agree on the sign, and span 0.20 eV, or 14% of r²SCAN+rVV10's value. RPBE, without dispersion, has the same sign as r²SCAN+rVV10.", "zero_point_term_to_add_eV": {"r²SCAN+rVV10": -0.04}}, {"quantity": "desorption energy of what leaves, with further reactions", "definition": "The energy of the products apart less that of the path's end. It includes the surface's relaxation afterwards, and no barrier to it was searched for. It isn't that of the equation as written, since other bonds have changed too (in the surface after the step, Si12–H166 formed).", "eV": {"r²SCAN+rVV10": 0.24, "CCSD(T) on a cluster": 0.3, "HSE06-D3(BJ)": 0.34, "rev-vdW-DF2": 0.24, "RPBE": -0.21, "ωB97M-V on a cluster": 0.31}, "agreement": "The slab's 3 methods with dispersion agree on the sign, and span 0.10 eV, or 42% of r²SCAN+rVV10's value. RPBE, without dispersion, has the opposite sign to r²SCAN+rVV10.", "zero_point_term_to_add_eV": {"r²SCAN+rVV10": -0.03}}], "notes": ["Where two minima follow each other on the path, the saddle between them wasn't located. They can differ in conformation or in bonding.", "No rate is given, since the barrier or the vibrations that were calculated don't support one.", "HSE06-D3(BJ)'s exact exchange is on VASP's coarser grid (PRECFOCK = Fast). "], "states": {"about": "All of these are r²SCAN+rVV10's, unless a key names another method. An atom's number is its place in the cell, and a bonded neighbour is any atom within about 1.3 times the sum of the covalent radii, which at a saddle can be a mere contact. Energies count from the surface before the step, with any arriving gas far away. An imaginary wavenumber is from DFT's curvature along a direction that the optimiser's model gave, so its size is roughly a lower limit. Stiff vibrations are the harmonic ones above 1300 cm⁻¹, of the atoms around the reacting bonds alone. A slab's gap and edges are those of the whole thin slab at its k-points, surface states and underside included, so they aren't the material's own. Those points omit Γ, so they can overstate even the slab's gap, and serve only to compare states. Where a molecule has no bound empty level, its LUMO is a state of its box. The dipole is the whole cell's, and is positive where its positive end is on top. Bader's charges are left out where their basins were doubtful, and on a slab with covalent bonds between like atoms, where their signs can mislead. Hirshfeld's are on another scale, and are usually several times smaller. ", "in_order": [{"state": "the surface before the step", "is": "a minimum", "energy_eV": 0.0, "lengths_Å": {"Ge161–H159": 3.4, "Ge160–Si12": 4.04, "Ge160–Ge161": 2.4, "Si12–H159": 1.49}, "stiff_vibrations_per_cm": [2088, 2103, 2121, 2141, 2144, 2156], "bonded_neighbours_Å": {"Si12": "H159 1.49, Si28 2.36, Si24 2.36, Si11 2.41", "H159": "Si12 1.49", "Ge160": "H165 1.53, H166 1.53, Si11 2.39, Ge161 2.40", "Ge161": "H164 1.53, H163 1.53, H162 1.53, Ge160 2.40"}, "hirshfeld_charges_e": {"Si12": 0.07, "H159": -0.07, "Ge160": 0.11, "Ge161": 0.18}, "gap_eV": {"r²SCAN+rVV10": 1.97, "HSE06-D3(BJ)": 2.4}, "band_edges_from_the_vacuum_eV": {"r²SCAN+rVV10": {"highest_filled": -5.37, "lowest_empty": -3.4}, "HSE06-D3(BJ)": {"highest_filled": -5.61, "lowest_empty": -3.21}}, "dipole_e_Å": 0.22}, {"state": "the path's start", "is": "a minimum", "energy_eV": -0.02, "lengths_Å": {"Ge161–H159": 3.45, "Ge160–Si12": 3.99, "Ge160–Ge161": 2.41, "Si12–H159": 1.49}}, {"state": "intermediate 1", "is": "a minimum", "energy_eV": 1.42, "lengths_Å": {"Ge161–H159": 3.15, "Ge160–Si12": 4.3, "Ge160–Ge161": 3.07, "Si12–H159": 1.5}, "other_bonds_since_the_reactants": "Ge161–H166 formed"}, {"state": "saddle 1", "is": "a saddle", "energy_eV": 2.58, "lengths_Å": {"Ge161–H159": 1.69, "Ge160–Si12": 3.92, "Ge160–Ge161": 3.62, "Si12–H159": 1.64}, "angles_deg": {"Ge160–Ge161–H159": 68, "Si12–H159–Ge161": 165, "Ge161–Ge160–Si12": 52, "H159–Si12–Ge160": 59}, "stiff_vibrations_per_cm": [1615, 1782, 1836, 2080, 2177, 2214], "bonded_neighbours_Å": {"Si12": "H159 1.64, Si28 2.34, Si24 2.34, Si11 2.40", "H159": "Si12 1.64, Ge161 1.69", "Ge160": "H165 1.60, H166 1.63, Si11 2.44", "Ge161": "H162 1.51, H163 1.52, H164 1.54, H159 1.69"}, "hirshfeld_charges_e": {"Si12": 0.1, "H159": -0.07, "Ge160": -0.05, "Ge161": 0.34}, "gap_eV": {"r²SCAN+rVV10": 1.24, "HSE06-D3(BJ)": 1.68}, "dipole_e_Å": 0.14}, {"state": "intermediate 2", "is": "a minimum", "energy_eV": 2.5, "lengths_Å": {"Ge161–H159": 1.6, "Ge160–Si12": 4.03, "Ge160–Ge161": 4.18, "Si12–H159": 1.72}}, {"state": "intermediate 3", "is": "a minimum", "energy_eV": 2.49, "lengths_Å": {"Ge161–H159": 1.61, "Ge160–Si12": 4.01, "Ge160–Ge161": 4.62, "Si12–H159": 1.73}}, {"state": "saddle 2", "is": "a saddle", "energy_eV": 2.6, "lengths_Å": {"Ge161–H159": 1.57, "Ge160–Si12": 3.63, "Ge160–Ge161": 4.34, "Si12–H159": 1.99}, "angles_deg": {"Ge160–Ge161–H159": 54, "Si12–H159–Ge161": 179, "Ge161–Ge160–Si12": 52, "H159–Si12–Ge160": 74}, "stiff_vibrations_per_cm": [1795, 1828, 1858, 2143, 2171, 2203], "bonded_neighbours_Å": {"Si12": "Si11 2.32, Si28 2.33, Si24 2.33", "H159": "Ge161 1.57", "Ge160": "H166 1.59, H165 1.59, Si11 2.42", "Ge161": "H162 1.52, H163 1.52, H164 1.52, H159 1.57"}, "hirshfeld_charges_e": {"Si12": 0.11, "H159": -0.07, "Ge160": -0.04, "Ge161": 0.3}, "gap_eV": {"r²SCAN+rVV10": 0.82, "HSE06-D3(BJ)": 1.16}, "dipole_e_Å": 0.03}, {"state": "the path's end", "is": "a minimum", "energy_eV": 1.44, "lengths_Å": {"Ge161–H159": 1.53, "Ge160–Si12": 2.78, "Ge160–Ge161": 4.33, "Si12–H159": 3.52}, "stiff_vibrations_per_cm": [1724, 1866, 2133, 2153, 2165, 2166], "bonded_neighbours_Å": {"Si12": "H166 1.57, Si28 2.34, Si24 2.34, Si11 2.39, Ge160 2.78", "H159": "Ge161 1.53", "Ge160": "H165 1.59, H166 1.96, Si11 2.43, Si12 2.78", "Ge161": "H164 1.52, H162 1.52, H163 1.52, H159 1.53"}, "hirshfeld_charges_e": {"Si12": 0.06, "H159": -0.07, "Ge160": 0.1, "Ge161": 0.23}, "gap_eV": {"r²SCAN+rVV10": 1.89, "HSE06-D3(BJ)": 2.31}, "dipole_e_Å": 0.2, "other_bonds_since_the_reactants": "Si12–H166 formed, and Ge160–H166 parted"}, {"state": "the surface after the step", "is": "a minimum", "lengths_Å": {"Ge160–Si12": 2.78}, "stiff_vibrations_per_cm": [1736, 1868], "bonded_neighbours_Å": {"Si12": "H166 1.57, Si24 2.34, Si28 2.34, Si11 2.39, Ge160 2.78", "Ge160": "H165 1.59, Si11 2.43, Si12 2.78"}, "hirshfeld_charges_e": {"Si12": 0.06, "Ge160": 0.1}, "gap_eV": {"r²SCAN+rVV10": 1.9, "HSE06-D3(BJ)": 2.31}, "band_edges_from_the_vacuum_eV": {"r²SCAN+rVV10": {"highest_filled": -5.33, "lowest_empty": -3.43}, "HSE06-D3(BJ)": {"highest_filled": -5.55, "lowest_empty": -3.24}}, "dipole_e_Å": 0.19, "other_bonds_since_the_reactants": "Si12–H166 formed, and Ge160–H166 parted"}, {"state": "the leaving gas", "is": "a molecule of GeH₄", "lengths_Å": {"Ge161–H159": 1.52}, "stiff_vibrations_per_cm": [2157, 2172, 2173, 2177], "bonded_neighbours_Å": {"H159": "Ge161 1.52", "Ge161": "H164 1.52, H159 1.52, H163 1.52, H162 1.52"}, "hirshfeld_charges_e": {"H159": -0.06, "Ge161": 0.25}, "homo_lumo_gap_eV": {"r²SCAN+rVV10": 8.42, "HSE06-D3(BJ)": 8.66}}]}, "structures": {"about": "Positions in Å of the reacting groups and the atoms that hold them, with the vacuum along +z. The slab is periodic in its plane, so two bonded atoms may be printed a cell apart. The minima and saddles are r²SCAN+rVV10's.", "the path's start": "Si11 8.39 7.68 14.97; Si12 10.80 7.69 14.98; Si24 11.42 5.76 13.76; Si28 11.42 9.61 13.77; H159 11.33 7.68 16.37; Ge160 7.47 7.80 17.16; Ge161 9.03 8.87 18.65; H162 8.33 9.44 19.88; H163 10.08 7.86 19.11; H164 9.74 10.00 17.92; H165 6.17 8.62 17.10; H166 7.11 6.41 17.69", "saddle 1": "Si11 8.28 7.68 15.11; Si12 10.66 7.69 14.75; Si24 11.44 5.73 13.74; Si28 11.44 9.65 13.75; H159 11.05 7.71 16.34; Ge160 7.88 7.68 17.51; Ge161 11.45 7.29 17.93; H162 10.90 8.20 19.00; H163 11.34 5.79 18.13; H164 12.92 7.65 17.63; H165 8.63 9.09 17.51; H166 9.31 6.91 17.61", "saddle 2": "Si11 8.32 7.68 15.01; Si12 10.62 7.69 14.65; Si24 11.44 5.71 13.74; Si28 11.44 9.67 13.74; H159 11.72 7.69 16.30; Ge160 8.28 7.70 17.43; Ge161 12.61 7.72 17.61; H162 11.64 7.77 18.78; H163 13.45 6.45 17.58; H164 13.48 8.97 17.51; H165 9.33 8.89 17.47; H166 9.35 6.53 17.50", "the path's end": "Si11 8.34 7.68 14.98; Si12 10.72 7.69 14.81; Si24 11.42 5.72 13.75; Si28 11.42 9.66 13.76; H159 13.38 9.46 16.30; Ge160 9.31 7.61 17.21; Ge161 13.36 9.04 17.76; H162 12.14 9.64 18.44; H163 13.29 7.52 17.84; H164 14.63 9.52 18.44; H165 9.45 9.20 17.13; H166 11.07 7.60 16.35"}, "notes_on_the_results": {"doubts": ["Ge160–Ge161 parted between the path's start and intermediate 1, where no saddle was located, so the saddles given are those of other parts of the step.", "Intermediate 1 lies 1.44 eV above the path's start. No path up to it was converged, so a higher saddle may lie there.", "By the path's end, Ge160–H166 parted too. The equation doesn't show that, and the energies include it.", "By the surface after the step, Si12–H166 formed too. The equation doesn't show that, and the energies include it."]}, "run_times": ["relaxations with the learned potential PET-MAD and D3(BJ) (166 atoms): 31 s on 8 vCPUs (AMD EPYC).", "search for the step's paths with the learned potential PET-MAD and D3(BJ) (166 atoms): 4,425 s on 16 vCPUs (AMD EPYC).", "search for the lowest product with the learned potential PET-MAD and D3(BJ) (166 atoms): 266 s on 16 vCPUs (AMD EPYC).", "single points of a molecule or a capped cluster in HSE06-D3(BJ), ωB97M-V, r²SCAN+rVV10, in a triple-zeta basis, in PySCF, 6 runs (5 to 20 atoms): 28 to 176 s each on 8 vCPUs (AMD EPYC).", "CCSD(T) of a molecule or a capped cluster in a triple-zeta basis, with MP2 in a quadruple-zeta one, in PySCF, 4 runs (20 atoms): 356 to 759 s each on 16 vCPUs (AMD EPYC).", "CCSD(T) of a molecule or a capped cluster in a triple-zeta basis, with MP2 in a quadruple-zeta one, in PySCF, 2 runs (5 to 15 atoms): 13 to 240 s each on 8 vCPUs (AMD EPYC)."]}